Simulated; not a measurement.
{"material": "monolayer GaTe on W(110)", "family": "contacts to monolayer semiconductors", "design": {"channel": "GaTe", "contact": "W", "face": null}, "system": "monolayer GaTe on W(110)", "channel": "GaTe", "contact": "W", "contact_structure": "bcc", "contact_face": "(110)", "method": "One unstrained sheet on a slab of the contact, relaxed in r²SCAN+rVV10 by our DFT code, with 0.1 eV of Gaussian smearing, from a structure that the learned potential PET-MAD had chosen and relaxed. The free sheet's HSE06 band edges, with spin–orbit shifts from r²SCAN in VASP, are placed by the electrostatic potential at the sheet's innermost atoms. The values are the cells' weighted mean.", "check_against_measurements": {"summary": "Against published spectra of 18 monolayers on clean conductors (such as those of Bruix et al.), hole barriers were 0.20 eV off (root mean square, and 0.64 at worst), and the change from one channel to another 0.13 eV off, while three monolayer transistors' electron barriers (Xing et al. and Liu et al.) were 0.16 to 0.63 eV under the calculated ones. The change from one contact to another is much less sure: in those spectra it was 0.23 eV off, no better than predicting no change (0.20), and in devices, mostly of thicker flakes that were calculated as one sheet, it was 0.34 eV off against 0.42, a gain that rests on one laboratory's series, with only 5 of 14 large calculated changes measured at half their size or more. One more measured contact gave no result, as its relaxation didn't settle. A later comparison, with one spectrum each of MoSSe, WSSe, PtTe₂, phosphorene, arsenene and PbI₂ (such as that of Sakano et al.), was worse: their hole barriers were 0.38 eV off (0.73 for phosphorene), and a change of channel 0.41 eV, against 0.73 for predicting none. Beyond those, only the dichalcogenides of Mo and W, PtSe₂, InSe and GaSe were compared. The other properties, the metallic compounds and most of the other contacts weren't.", "properties": {"electron barrier": {"bar": "missed, with an error of 0.23 eV in a change of contact in spectra, against 0.20 for predicting no change, though it met the bar in devices and, over all the spectra, for a change of channel", "least_change_taken_as_resolved": "0.45 eV"}, "hole barrier": {"bar": "missed, with an error of 0.23 eV in a change of contact in spectra, against 0.20 for predicting no change, though it met the bar in devices and, over all the spectra, for a change of channel", "least_change_taken_as_resolved": "0.45 eV"}}, "failed": {"a barrier's change between two contacts, against spectra": "an error in a change of 0.23 eV, against a bar of 0.40 and 0.20 for predicting no change, though it beat that against devices"}}, "limits": "This is an ideal, clean and static contact to an undoped sheet, unlike a metal that is evaporated straight onto one. The free sheet's edges are moved rigidly, which leaves out the contact's screening of the gap and the mixing of their states. Barriers read from transistors can be far lower. Only pure Fe, Co and Ni have spin, and no charge density wave is looked for, though a contact's free top layer can relax into one. The sheet can shift one thin slab's work function by up to about 0.3 eV.", "caution": "Some of these results are doubtful; see the notes after them.", "definitions": "The electron barrier is the sheet's conduction edge less the Fermi level, and the hole barrier the Fermi level less its valence edge. The spacing is between the two facing planes of atoms. The work of separation parts the two without letting either relax.", "free_sheet": {"structure": "GaSe type", "lattice_A": [4.064, 4.064], "ionisation_energy_eV": 5.626, "electron_affinity_eV": 3.504}, "values": {"electron_barrier_eV": 0.705, "hole_barrier_eV": 1.417, "work_function_of_slab_underside_eV": 4.93, "vacuum_level_change_on_adding_sheet_eV": -0.688, "rigid_work_of_separation_J_per_m2": 1.31, "spacing_between_outer_planes_A": 2.58}, "cells": [{"contact_thickness": "4 planes", "contact_strains": [0.0338, -0.0211], "area_A2": 57.21, "weight": 0.5, "values": {"electron_barrier_eV": 0.71, "hole_barrier_eV": 1.413, "work_function_of_slab_underside_eV": 4.94, "vacuum_level_change_on_adding_sheet_eV": -0.692, "rigid_work_of_separation_J_per_m2": 1.325, "spacing_between_outer_planes_A": 2.574}, "largest_force_eV_per_A": 0.035, "structure_from_learned_potential": {"cell_A": [[-0.0, 7.039, 0.0], [-8.128, 0.0, 0.0], [0.0, 0.0, 28.319]], "symbols": ["Ga", "Ga", "Te", "Te", "Ga", "Ga", "Te", "Te", "Ga", "Ga", "Te", "Te", "Ga", "Ga", "Te", "Te", "W", "W", "W", "W", "W", "W", "W", "W", "W", "W", "W", "W", "W", "W", "W", "W", "W", "W", "W", "W", "W", "W", "W", "W", "W", "W", "W", "W", "W", "W", "W", "W"], "positions_A": [[-3.422, 5.867, 19.942], [-3.427, 5.894, 17.483], [-3.436, 8.16, 21.319], [-3.474, 8.124, 15.893], [-5.45, 9.333, 19.999], [-5.447, 9.217, 17.511], [-5.424, 11.702, 21.249], [-5.388, 11.613, 16.173], [0.678, 5.863, 19.995], [0.722, 5.824, 17.537], [0.63, 8.189, 21.301], [0.567, 8.189, 16.087], [-1.422, 9.299, 19.982], [-1.474, 9.245, 17.522], [-1.388, 11.694, 21.188], [-1.343, 11.66, 16.309], [0.02, 0.002, 13.555], [-1.023, 4.406, 13.589], [-2.043, 1.77, 13.528], [-3.037, 6.179, 13.544], [-4.066, 3.517, 13.558], [-5.086, 0.88, 13.528], [-6.09, 5.271, 13.558], [-7.123, 2.626, 13.565], [-6.604, 0.44, 11.38], [-7.62, 4.839, 11.38], [-0.508, 2.2, 11.38], [-1.524, 6.599, 11.38], [-2.54, 3.959, 11.38], [-3.556, 1.32, 11.38], [-4.572, 5.719, 11.38], [-5.588, 3.08, 11.38], [-5.08, 0.88, 9.142], [-6.096, 5.279, 9.142], [-7.112, 2.64, 9.142], [0.0, 7.039, 9.142], [-1.016, 4.399, 9.142], [-2.032, 1.76, 9.142], [-3.048, 6.159, 9.142], [-4.064, 3.519, 9.142], [-3.556, 1.32, 7.0], [-4.572, 5.719, 7.0], [-5.588, 3.08, 7.0], [-6.604, 0.44, 7.0], [-7.62, 4.839, 7.0], [-0.508, 2.2, 7.0], [-1.524, 6.599, 7.0], [-2.54, 3.959, 7.0]]}, "structure_after_dft": {"cell_A": [[-0.0, 7.039, 0.0], [-8.128, 0.0, 0.0], [0.0, 0.0, 28.319]], "symbols": ["Ga", "Ga", "Te", "Te", "Ga", "Ga", "Te", "Te", "Ga", "Ga", "Te", "Te", "Ga", "Ga", "Te", "Te", "W", "W", "W", "W", "W", "W", "W", "W", "W", "W", "W", "W", "W", "W", "W", "W", "W", "W", "W", "W", "W", "W", "W", "W", "W", "W", "W", "W", "W", "W", "W", "W"], "positions_A": [[-3.41, 5.817, 19.94], [-3.328, 5.866, 17.477], [-3.48, 8.133, 21.249], [-3.447, 8.09, 15.888], [-5.505, 9.324, 19.968], [-5.426, 9.237, 17.478], [-5.414, 11.666, 21.245], [-5.358, 11.643, 16.186], [0.661, 5.821, 20.057], [0.731, 5.782, 17.606], [0.607, 8.168, 21.284], [0.59, 8.109, 16.105], [-1.447, 9.293, 19.992], [-1.438, 9.201, 17.533], [-1.402, 11.66, 21.234], [-1.286, 11.609, 16.321], [0.035, 0.005, 13.572], [-1.023, 4.403, 13.586], [-2.038, 1.766, 13.52], [-3.039, 6.166, 13.538], [-4.071, 3.508, 13.551], [-5.071, 0.879, 13.52], [-6.074, 5.284, 13.564], [-7.123, 2.64, 13.554], [-6.604, 0.44, 11.378], [-7.62, 4.839, 11.378], [-0.508, 2.2, 11.378], [-1.524, 6.599, 11.378], [-2.54, 3.959, 11.378], [-3.556, 1.32, 11.378], [-4.572, 5.719, 11.378], [-5.588, 3.08, 11.378], [-5.08, 0.88, 9.144], [-6.096, 5.279, 9.144], [-7.112, 2.64, 9.144], [0.0, 7.039, 9.144], [-1.016, 4.399, 9.144], [-2.032, 1.76, 9.144], [-3.048, 6.159, 9.144], [-4.064, 3.519, 9.144], [-3.556, 1.32, 6.996], [-4.572, 5.719, 6.996], [-5.588, 3.08, 6.996], [-6.604, 0.44, 6.996], [-7.62, 4.839, 6.996], [-0.508, 2.2, 6.996], [-1.524, 6.599, 6.996], [-2.54, 3.959, 6.996]]}}, {"contact_thickness": "5 planes", "contact_strains": [0.0338, -0.0211], "area_A2": 57.21, "weight": 0.5, "values": {"electron_barrier_eV": 0.701, "hole_barrier_eV": 1.422, "work_function_of_slab_underside_eV": 4.92, "vacuum_level_change_on_adding_sheet_eV": -0.683, "rigid_work_of_separation_J_per_m2": 1.295, "spacing_between_outer_planes_A": 2.587}, "largest_force_eV_per_A": 0.034, "structure_from_learned_potential": {"cell_A": [[-0.0, 7.039, 0.0], [-8.128, 0.0, 0.0], [0.0, 0.0, 30.536]], "symbols": ["Ga", "Ga", "Te", "Te", "Ga", "Ga", "Te", "Te", "Ga", "Ga", "Te", "Te", "Ga", "Ga", "Te", "Te", "W", "W", "W", "W", "W", "W", "W", "W", "W", "W", "W", "W", "W", "W", "W", "W", "W", "W", "W", "W", "W", "W", "W", "W", "W", "W", "W", "W", "W", "W", "W", "W", "W", "W", "W", "W", "W", "W", "W", "W"], "positions_A": [[-8.488, 6.533, 22.17], [-8.495, 6.647, 19.712], [-8.518, 8.83, 23.536], [-8.489, 8.887, 18.127], [-10.495, 10.012, 22.167], [-10.485, 9.978, 19.672], [-10.454, 12.332, 23.513], [-10.453, 12.387, 18.382], [-4.351, 6.473, 22.277], [-4.359, 6.472, 19.841], [-4.412, 8.854, 23.464], [-4.474, 8.827, 18.388], [-6.503, 9.976, 22.223], [-6.486, 9.967, 19.774], [-6.453, 12.363, 23.442], [-6.413, 12.377, 18.57], [0.02, 0.019, 15.783], [-1.01, 4.403, 15.795], [-2.032, 1.762, 15.763], [-3.036, 6.154, 15.793], [-4.063, 3.508, 15.792], [-5.047, 0.89, 15.8], [-6.094, 5.286, 15.833], [-7.115, 2.655, 15.758], [-6.604, 0.44, 13.62], [-7.62, 4.839, 13.62], [-0.508, 2.2, 13.62], [-1.524, 6.599, 13.62], [-2.54, 3.959, 13.62], [-3.556, 1.32, 13.62], [-4.572, 5.719, 13.62], [-5.588, 3.08, 13.62], [-5.08, 0.88, 11.377], [-6.096, 5.279, 11.377], [-7.112, 2.64, 11.377], [0.0, 7.039, 11.377], [-1.016, 4.399, 11.377], [-2.032, 1.76, 11.377], [-3.048, 6.159, 11.377], [-4.064, 3.519, 11.377], [-3.556, 1.32, 9.144], [-4.572, 5.719, 9.144], [-5.588, 3.08, 9.144], [-6.604, 0.44, 9.144], [-7.62, 4.839, 9.144], [-0.508, 2.2, 9.144], [-1.524, 6.599, 9.144], [-2.54, 3.959, 9.144], [-2.032, 1.76, 7.0], [-3.048, 6.159, 7.0], [-4.064, 3.519, 7.0], [-5.08, 0.88, 7.0], [-6.096, 5.279, 7.0], [-7.112, 2.64, 7.0], [0.0, 0.0, 7.0], [-1.016, 4.399, 7.0]]}, "structure_after_dft": {"cell_A": [[-0.0, 7.039, 0.0], [-8.128, 0.0, 0.0], [0.0, 0.0, 30.536]], "symbols": ["Ga", "Ga", "Te", "Te", "Ga", "Ga", "Te", "Te", "Ga", "Ga", "Te", "Te", "Ga", "Ga", "Te", "Te", "W", "W", "W", "W", "W", "W", "W", "W", "W", "W", "W", "W", "W", "W", "W", "W", "W", "W", "W", "W", "W", "W", "W", "W", "W", "W", "W", "W", "W", "W", "W", "W", "W", "W", "W", "W", "W", "W", "W", "W"], "positions_A": [[-8.478, 6.51, 22.18], [-8.407, 6.593, 19.72], [-8.566, 8.835, 23.475], [-8.505, 8.838, 18.129], [-10.58, 10.02, 22.17], [-10.507, 9.979, 19.672], [-10.476, 12.344, 23.487], [-10.428, 12.39, 18.398], [-4.398, 6.496, 22.305], [-4.351, 6.476, 19.867], [-4.466, 8.866, 23.494], [-4.492, 8.78, 18.394], [-6.532, 9.998, 22.227], [-6.504, 9.933, 19.77], [-6.472, 12.357, 23.482], [-6.361, 12.337, 18.556], [0.013, -0.001, 15.772], [-1.022, 4.393, 15.78], [-2.022, 1.761, 15.754], [-3.03, 6.166, 15.797], [-4.064, 3.521, 15.765], [-5.042, 0.898, 15.812], [-6.102, 5.278, 15.819], [-7.122, 2.643, 15.76], [-6.604, 0.44, 13.616], [-7.62, 4.839, 13.616], [-0.508, 2.2, 13.616], [-1.524, 6.599, 13.616], [-2.54, 3.959, 13.616], [-3.556, 1.32, 13.616], [-4.572, 5.719, 13.616], [-5.588, 3.08, 13.616], [-5.08, 0.88, 11.389], [-6.096, 5.279, 11.389], [-7.112, 2.64, 11.389], [0.0, 7.039, 11.389], [-1.016, 4.399, 11.389], [-2.032, 1.76, 11.389], [-3.048, 6.159, 11.389], [-4.064, 3.519, 11.389], [-3.556, 1.32, 9.157], [-4.572, 5.719, 9.157], [-5.588, 3.08, 9.157], [-6.604, 0.44, 9.157], [-7.62, 4.839, 9.157], [-0.508, 2.2, 9.157], [-1.524, 6.599, 9.157], [-2.54, 3.959, 9.157], [-2.032, 1.76, 7.015], [-3.048, 6.159, 7.015], [-4.064, 3.519, 7.015], [-5.08, 0.88, 7.015], [-6.096, 5.279, 7.015], [-7.112, 2.64, 7.015], [0.0, 0.0, 7.015], [-1.016, 4.399, 7.015]]}}], "notes_on_the_results": {"notes": ["the sheet is chemically bound, by over 1 J/m², so mixed states may lie in its gap, and the barriers only say where the free sheet's edges would lie"]}, "run_times": ["starting structure from the learned potential PET-MAD, 2 runs (48 to 56 atoms): 39 to 46 s each on 16 vCPUs (AMD EPYC).", "r²SCAN+rVV10 relaxation in our DFT code, 2 runs (48 to 56 atoms): 196 to 226 s each on 16 vCPUs (AMD EPYC).", "r²SCAN+rVV10 single point in our DFT code, 2 runs (48 to 56 atoms): 137 to 169 s each on 16 vCPUs (AMD EPYC).", "r²SCAN+rVV10 single points on the whole and its two parts in our DFT code, 2 runs (48 to 56 atoms): 130 to 166 s each on 16 vCPUs (AMD EPYC, Intel Xeon)."]}